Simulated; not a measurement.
{"formula": "NaCaAlF6·H2O", "space_group": "P2_1/c", "property": "effective masses", "method": {"name": "r²SCAN without spin–orbit coupling or phonons, as the bare bands' conductivity masses, averaged over each edge's carriers at 300 K", "program": "The DFT code and BoltzTraP2 26.3.1", "known_error": "We have no test on bands as narrow as its holes', whose masses depend strongly on the functional, and whose real carriers often hop as small polarons, while in our tests the electrons' masses of 12 semiconductors were 8% off HSE06's."}, "notes": ["A carrier's mass is the harmonic mean over directions.", "The distance to the next band is the least at one k-point, among the states within 0.1 eV of the edge.", "A density-of-states mass gives the effective density of states at 300 K, and can lie under the conductivity mass where a band isn't parabolic.", "Values are capped at 50 mₑ. A heavier mass is only rough, and the interpolation's noise can make it far too light.", "The remaining notes are on the crystal's structure and ground state.", "The gap of a halide in r²SCAN is typically 25 to 35% too narrow, by our tests."], "structure": {"cell": {"a": 5.546, "b": 5.515, "c": 16.065, "beta": 96.2}, "sites": [["Na", "4e", 0.247, 0.134, 0.2522], ["Ca", "4e", 0.3112, 0.6711, 0.4013], ["Al", "4e", 0.2171, 0.6755, 0.1394], ["O", "4e", 0.2989, 0.1577, 0.0075], ["H", "4e", 0.1926, 0.102, 0.0482], ["H", "4e", 0.2419, 0.1804, 0.4917], ["F", "4e", 0.0524, 0.5344, 0.6256], ["F", "4e", 0.064, 0.0092, 0.3733], ["F", "4e", 0.1825, 0.6984, 0.2504], ["F", "4e", 0.2406, 0.66, 0.0291], ["F", "4e", 0.4034, 0.0909, 0.6595], ["F", "4e", 0.4901, 0.6388, 0.6573]], "relaxed_in": "r²SCAN", "starting_structure": "a measured one from the Crystallography Open Database"}, "values": {"electron_mass_mₑ": 0.56, "electron_masses_by_direction_mₑ": {"at 8° from [101]": 0.58, "across that direction": 0.55}, "electron_density_of_states_mass_mₑ": 0.55, "effective_density_of_conduction_states_at_300_K_per_cm3": 1e+19, "conduction_bottom_at": "Γ", "distance_to_the_next_conduction_band_eV": 0.39, "hole_mass_mₑ": 21, "hole_masses_by_direction_mₑ": {"along b": 15, "at 12° from the normal to the ab plane": 17, "at 12° from a": "over 50"}, "hole_density_of_states_mass_mₑ": 14, "effective_density_of_valence_states_at_300_K_per_cm3": 1.3e+21, "valence_top_at": "Γ", "distance_to_the_next_valence_band_eV": 0.0}, "ground_state": {"method": "r²SCAN", "program": "dft", "energy_above_hull_meV_per_atom": 0, "magnetic_order": "none"}, "notes_on_the_results": {"notes": ["Holes, whose edge lies at Γ: 14.6 mₑ along b, 16.8 at 12° from the normal to the ab plane and 75 at 12° from a, with a harmonic mean of 21.2. Their density-of-states mass, with all bands and valleys, is 13.7 mₑ. At the edge's own wavevector, the next band lies 0.09 eV lower. Among the states within 0.1 eV of the edge, that vertical distance falls to zero."]}, "run_times": {"this_property": ["r²SCAN single point with band energies, 6 runs (48 atoms, 24 k-points): from 18 s (bands at 38 k-points) to 58 s (bands at 320 k-points) on 16 vCPUs (AMD EPYC), summing to 3.9 min.", "BoltzTraP2, band interpolation and Boltzmann transport (48 atoms, 9 bands, 388 irreducible k-points): 13 s on 4 vCPUs (AMD EPYC).", "Together these used 64 vCPU-minutes."]}}